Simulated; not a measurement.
{"material": "LaSe on InP(110)", "family": "metallic compounds on III–V and II–VI semiconductors", "design": {"semiconductor": "InP", "face": "(110)", "contact": "LaSe"}, "name": "LaSe on InP(110)", "semiconductor": "InP", "semiconductor_face": "(110)", "contact": "LaSe", "contact_structure": "relaxed from COD 1539378", "contact_space_group": "Fm-3m", "spin": "none, so any magnetic order is left out", "terminating_element": null, "segregated_element": null, "method": "Periodic cells of alternating semiconductor and contact, each with two interfaces and its own orientation of the contact, which takes the strain. The learned potential PET-MAD chose each cell's endings and arrangement. Our DFT code then relaxed all but the semiconductor's middle in r²SCAN (PAW, 480 eV). A barrier joins r²SCAN's Fermi level to the bulk's HSE06 band edges through the electrostatic potential in that middle, with spin–orbit coupling in the valence edge. It and the interface energy are means of the cell's two interfaces. The interface energy is against the bulk semiconductor and the strained contact, whose strain energy is the learned potential's, at the chemical potentials given, which are in the middle of any range that is left free, and against the pure element for any added atoms. That with no reservoir has each cell at the potentials that favour it least, of those that the two crystals allow. A relaxation has settled once its forces are under 0.12 eV/Å and the next step promises under 0.03 eV, or once they are under 0.35 eV/Å and two steps have gained under 0.03 eV.", "check_against_measurements": {"summary": "This method failed its comparison with measurements on such contacts. Against 47 published barriers of cleanly laid contacts on III–V crystals, nearly all pure metals and two on an antimony-covered face, it was 0.30 eV off (root mean square), and 0.19 eV too low on average. The difference between two contacts on one crystal was 0.22 eV off, which is worse than the 0.17 eV of predicting none, though the difference between two semiconductors under one metal did beat that. These compounds, the ordered alloys and interface energies are unchecked. So these values are this method's, and aren't known to be a real contact's.", "properties": {}}, "notes": ["every interface is clean and at 0 K; the search lets the outer 3 to 4 Å of each crystal mix, which for a reactive metal can take up most or all of the contact, as that may be only 11 Å thick", "the search is short and can miss the lowest arrangement, and the barriers have no image lowering or band bending", "the k-mesh is shifted to leave out the zone's centre, so states at a band's very edge aren't sampled; a negative barrier means that the Fermi level lies in the band, and its size is rough", "VASP supplied the band edges' small steps from the k-mesh to the true extrema, and the spin–orbit shift"], "caution": "Some of these results are doubtful; see the notes after them.", "electron_barrier_eV": 0.29, "hole_barrier_eV": 1.04, "hse06_band_gap_eV": 1.34, "interface_energy_J_per_m2": 0.27, "interface_energy_with_no_reservoir_J_per_m2": 0.67, "values_are": "means over the cells", "cells_without_a_result": 0, "barrier_standard_error_eV": 0.25, "barrier_standard_error_is": "from these cells' scatter", "chemical_potentials_against_the_elements_eV": {"In": -0.38, "P": -0.38, "La": -2.26, "Se": -2.26}, "cells": [{"contact_face": "(110)", "contact_strains_percent": [-3.3, -3.3], "area_angstrom2": 49.3, "formula": "In25La14P28Se12", "electron_barrier_eV": -0.06, "hole_barrier_eV": 1.4, "interface_energy_J_per_m2": 0.13, "rough_electron_barriers_at_the_semiconductors_upper_and_lower_faces_from_the_field_in_its_middle_eV": [0.09, -0.21], "k_mesh": [4, 4, 1], "largest_force_eV_per_angstrom": 0.061, "relaxation_settled": true, "thickest_mixed_layer_angstrom": 1.9, "contact_atoms": 26, "contact_atoms_over_3.6_angstrom_from_the_semiconductors": 16, "structure_from_the_learned_potential": {"lattice_angstrom": [[4.174, 5.904, 0.0], [-4.174, 5.904, 0.0], [-0.027, -5.89, 43.116]], "species": ["Se", "Se", "La", "La", "Se", "Se", "La", "In", "P", "P", "La", "La", "P", "P", "In", "In", "In", "In", "P", "P", "P", "P", "In", "In", "In", "In", "P", "P", "In", "In", "P", "P", "In", "In", "P", "P", "In", "In", "P", "P", "In", "In", "P", "P", "In", "In", "P", "P", "In", "In", "P", "P", "P", "P", "In", "In", "In", "In", "P", "P", "La", "La", "P", "P", "La", "Se", "Se", "La", "La", "Se", "Se", "La", "Se", "La", "Se", "La", "Se", "La", "Se"], "cartesian_positions_angstrom": [[0.04, 11.116, -18.308], [0.0, 5.212, -18.307], [0.014, 2.259, -18.26], [0.017, 8.164, -18.267], [2.1, 8.173, -15.992], [-2.073, 8.173, -15.99], [-2.068, 5.222, -15.982], [2.108, 5.222, -15.511], [0.082, 11.086, -13.887], [-0.04, 5.182, -13.89], [0.014, 8.188, -13.705], [0.007, 2.284, -13.704], [2.102, 7.478, -11.584], [-2.072, 7.503, -11.576], [0.024, 11.745, -11.412], [0.004, 5.841, -11.414], [2.096, 8.825, -9.407], [-2.078, 8.838, -9.397], [0.006, 4.404, -9.374], [0.014, 10.308, -9.372], [2.093, 7.378, -7.323], [-2.081, 7.381, -7.321], [0.004, 5.914, -7.276], [4.18, 5.915, -7.275], [-2.087, 8.855, -5.218], [-2.087, 2.952, -5.218], [0.0, 10.331, -5.218], [0.0, 4.428, -5.218], [-4.174, 5.904, -3.131], [0.0, 5.904, -3.131], [-2.087, 7.38, -3.131], [2.087, 7.38, -3.131], [-2.087, 8.855, -1.044], [-2.087, 2.952, -1.044], [0.0, 10.331, -1.044], [0.0, 4.428, -1.044], [-4.174, 5.904, 1.044], [0.0, 5.904, 1.044], [-2.087, 7.38, 1.044], [2.087, 7.38, 1.044], [-2.087, 8.855, 3.131], [-2.087, 2.952, 3.131], [0.0, 10.331, 3.131], [0.0, 4.428, 3.131], [-4.174, 5.904, 5.218], [0.0, 5.904, 5.218], [-2.087, 7.38, 5.218], [2.087, 7.38, 5.218], [2.084, 8.865, 7.292], [2.078, 2.961, 7.292], [-0.005, 10.327, 7.309], [-0.005, 4.432, 7.309], [2.086, 7.34, 9.358], [-2.108, 7.341, 9.358], [-0.012, 5.881, 9.409], [-0.011, 11.751, 9.426], [2.1, 8.721, 11.444], [-2.125, 8.722, 11.446], [-0.011, 4.511, 11.536], [-0.01, 10.373, 11.554], [-2.095, 5.278, 13.623], [2.069, 5.283, 13.624], [2.084, 8.136, 13.895], [-2.083, 8.135, 13.895], [-0.001, 2.282, 15.78], [-0.01, 11.077, 15.951], [-0.005, 5.273, 15.958], [2.082, 5.223, 18.118], [-2.098, 5.222, 18.112], [2.101, 8.173, 18.239], [-2.112, 8.175, 18.241], [-0.008, 2.272, 20.48], [-0.019, 5.225, 20.343], [-0.008, 8.174, 20.443], [0.004, 11.126, 20.345], [2.079, 5.224, 22.562], [2.068, 8.18, 22.67], [-2.094, 5.224, 22.607], [-2.086, 8.173, 22.669]]}, "structure_relaxed_in_r2scan": {"lattice_angstrom": [[4.174, 5.904, 0.0], [-4.174, 5.904, 0.0], [-0.024, -5.898, 43.141]], "species": ["Se", "Se", "La", "La", "Se", "Se", "La", "In", "P", "P", "La", "La", "P", "P", "In", "In", "In", "In", "P", "P", "P", "P", "In", "In", "In", "In", "P", "P", "In", "In", "P", "P", "In", "In", "P", "P", "In", "In", "P", "P", "In", "In", "P", "P", "In", "In", "P", "P", "In", "In", "P", "P", "P", "P", "In", "In", "In", "In", "P", "P", "La", "La", "P", "P", "La", "Se", "Se", "La", "La", "Se", "Se", "La", "Se", "La", "Se", "La", "Se", "La", "Se"], "cartesian_positions_angstrom": [[0.038, 11.128, -18.334], [-0.009, 5.224, -18.333], [0.014, 2.273, -18.286], [0.013, 8.176, -18.297], [2.097, 8.191, -16.03], [-2.073, 8.169, -16.014], [-2.072, 5.227, -15.95], [2.104, 5.222, -15.606], [0.07, 11.067, -13.896], [-0.039, 5.163, -13.898], [0.018, 8.181, -13.714], [0.006, 2.276, -13.714], [2.098, 7.434, -11.579], [-2.077, 7.499, -11.561], [0.035, 11.735, -11.406], [-0.014, 5.83, -11.408], [2.095, 8.802, -9.441], [-2.08, 8.833, -9.42], [-0.003, 4.4, -9.346], [0.018, 10.303, -9.346], [2.091, 7.385, -7.311], [-2.083, 7.392, -7.308], [0.001, 5.914, -7.289], [4.182, 5.914, -7.289], [-2.087, 8.855, -5.218], [-2.087, 2.952, -5.218], [0.0, 10.331, -5.218], [0.0, 4.428, -5.218], [-4.174, 5.904, -3.131], [0.0, 5.904, -3.131], [-2.087, 7.38, -3.131], [2.087, 7.38, -3.131], [-2.087, 8.855, -1.044], [-2.087, 2.952, -1.044], [0.0, 10.331, -1.044], [0.0, 4.428, -1.044], [-4.174, 5.904, 1.044], [0.0, 5.904, 1.044], [-2.087, 7.38, 1.044], [2.087, 7.38, 1.044], [-2.087, 8.855, 3.131], [-2.087, 2.952, 3.131], [0.0, 10.331, 3.131], [0.0, 4.428, 3.131], [-4.174, 5.904, 5.218], [0.0, 5.904, 5.218], [-2.087, 7.38, 5.218], [2.087, 7.38, 5.218], [2.085, 8.866, 7.297], [2.08, 2.962, 7.298], [-0.005, 10.333, 7.301], [-0.005, 4.437, 7.301], [2.088, 7.347, 9.345], [-2.105, 7.347, 9.346], [-0.009, 5.877, 9.418], [-0.008, 11.75, 9.434], [2.103, 8.731, 11.442], [-2.124, 8.73, 11.444], [-0.011, 4.517, 11.539], [-0.011, 10.373, 11.552], [-2.1, 5.268, 13.673], [2.078, 5.269, 13.674], [2.066, 8.127, 13.894], [-2.078, 8.126, 13.896], [-0.009, 2.288, 15.764], [-0.012, 11.086, 15.96], [-0.008, 5.276, 15.964], [2.079, 5.227, 18.138], [-2.099, 5.226, 18.126], [2.104, 8.178, 18.232], [-2.123, 8.177, 18.236], [-0.012, 2.272, 20.482], [-0.023, 5.224, 20.344], [-0.009, 8.176, 20.45], [0.003, 11.127, 20.346], [2.077, 5.229, 22.539], [2.064, 8.178, 22.667], [-2.097, 5.227, 22.585], [-2.086, 8.182, 22.667]]}}, {"contact_face": "(100)", "contact_strains_percent": [2.5, -3.3], "area_angstrom2": 73.9, "formula": "In35La20P39Se20", "electron_barrier_eV": 0.77, "hole_barrier_eV": 0.56, "interface_energy_J_per_m2": 0.29, "k_mesh": [4, 2, 1], "largest_force_eV_per_angstrom": 0.053, "relaxation_settled": true, "thickest_mixed_layer_angstrom": 0.0, "contact_atoms": 40, "contact_atoms_over_3.6_angstrom_from_the_semiconductors": 24, "structure_from_the_learned_potential": {"lattice_angstrom": [[0.0, 5.904, 0.0], [-12.523, 0.0, 0.0], [3.129, -2.981, 42.738]], "species": ["Se", "Se", "Se", "Se", "La", "La", "La", "La", "P", "P", "P", "In", "P", "P", "In", "In", "In", "P", "In", "In", "P", "P", "P", "In", "P", "P", "In", "In", "In", "P", "In", "In", "In", "P", "P", "P", "In", "In", "In", "P", "P", "P", "In", "In", "In", "P", "P", "P", "In", "In", "In", "P", "P", "P", "In", "In", "In", "P", "P", "P", "In", "In", "In", "P", "P", "P", "In", "P", "P", "P", "In", "In", "P", "In", "In", "In", "P", "P", "In", "P", "P", "P", "La", "La", "La", "La", "Se", "Se", "Se", "Se", "La", "La", "La", "La", "Se", "Se", "Se", "Se", "La", "La", "La", "La", "Se", "Se", "Se", "Se", "La", "La", "La", "La", "Se", "Se", "Se", "Se"], "cartesian_positions_angstrom": [[-9.542, 5.596, -16.386], [-2.918, 5.66, -16.304], [0.049, 2.529, -16.493], [-6.319, 2.413, -16.213], [0.036, 5.51, -16.278], [-6.245, 5.354, -15.661], [-2.272, 2.813, -14.368], [-10.167, 2.819, -14.37], [0.041, 4.415, -13.643], [-4.336, 4.6, -13.555], [-8.171, 4.661, -13.55], [-6.273, 3.212, -12.868], [-2.058, 1.562, -11.657], [-10.436, 1.574, -11.654], [0.018, 0.032, -11.577], [-4.06, 0.03, -11.399], [-8.444, 0.039, -11.367], [-6.25, 1.374, -11.239], [-2.04, 2.927, -9.486], [-10.469, 2.93, -9.481], [0.008, 4.462, -9.461], [-4.128, 4.416, -9.35], [-8.374, 4.41, -9.337], [-6.249, 2.996, -9.259], [-2.058, 1.5, -7.335], [-10.457, 1.499, -7.333], [0.003, 5.883, -7.335], [-4.128, 5.917, -7.295], [-8.385, 5.92, -7.29], [-6.254, 1.441, -7.252], [-10.436, 2.952, -5.218], [-6.262, 2.952, -5.218], [-2.087, 2.952, -5.218], [0.0, 4.428, -5.218], [-8.349, 4.428, -5.218], [-4.174, 4.428, -5.218], [-8.349, 0.0, -3.131], [-4.174, 0.0, -3.131], [0.0, 0.0, -3.131], [-10.436, 1.476, -3.131], [-6.262, 1.476, -3.131], [-2.087, 1.476, -3.131], [-6.262, 2.952, -1.044], [-2.087, 2.952, -1.044], [-10.436, 2.952, -1.044], [-8.349, 4.428, -1.044], [-4.174, 4.428, -1.044], [0.0, 4.428, -1.044], [-4.174, 0.0, 1.044], [0.0, 0.0, 1.044], [-8.349, 0.0, 1.044], [-6.262, 1.476, 1.044], [-2.087, 1.476, 1.044], [-10.436, 1.476, 1.044], [-2.087, 2.952, 3.131], [-10.436, 2.952, 3.131], [-6.262, 2.952, 3.131], [-4.174, 4.428, 3.131], [0.0, 4.428, 3.131], [-8.349, 4.428, 3.131], [0.0, 0.0, 5.218], [-8.349, 0.0, 5.218], [-4.174, 0.0, 5.218], [-2.087, 1.476, 5.218], [-10.436, 1.476, 5.218], [-6.262, 1.476, 5.218], [-6.271, 3.01, 7.229], [-8.397, 4.41, 7.275], [-4.136, 4.402, 7.266], [-0.004, 4.456, 7.339], [-10.486, 2.909, 7.37], [-2.046, 2.909, 7.367], [-6.267, 1.357, 9.178], [-8.469, 0.027, 9.321], [-4.066, 0.029, 9.297], [-0.014, 5.912, 9.47], [-10.472, 1.557, 9.556], [-2.072, 1.564, 9.551], [-6.254, 3.198, 10.804], [-0.037, 4.407, 11.548], [-8.187, 4.596, 11.475], [-4.347, 4.64, 11.472], [-10.245, 2.8, 12.271], [-2.339, 2.802, 12.272], [-6.27, 5.34, 13.584], [-12.555, 5.486, 14.194], [-6.202, 2.398, 14.133], [-12.554, 2.507, 14.4], [-9.602, 5.632, 14.225], [-2.976, 5.579, 14.308], [-6.255, 2.478, 17.075], [-3.137, 5.455, 17.206], [-12.532, 2.503, 17.376], [-9.399, 5.465, 17.122], [-3.138, 2.505, 17.398], [-12.532, 5.452, 17.319], [-9.388, 2.517, 17.259], [-6.266, 5.427, 17.065], [-6.256, 5.446, 20.212], [-3.126, 2.496, 20.443], [-12.52, 5.454, 20.355], [-9.386, 2.503, 20.3], [-3.131, 5.447, 20.402], [-12.524, 2.503, 20.432], [-9.385, 5.455, 20.228], [-6.254, 2.495, 20.263], [-6.248, 2.5, 23.45], [-3.131, 5.425, 23.584], [-12.509, 2.509, 23.531], [-9.376, 5.45, 23.276], [-3.118, 2.469, 23.596], [-12.52, 5.465, 23.4], [-9.377, 2.494, 23.341], [-6.246, 5.454, 23.262]]}, "structure_relaxed_in_r2scan": {"lattice_angstrom": [[0.0, 5.904, 0.0], [-12.523, 0.0, 0.0], [3.14, -2.981, 42.733]], "species": ["Se", "Se", "Se", "Se", "La", "La", "La", "La", "P", "P", "P", "In", "P", "P", "In", "In", "In", "P", "In", "In", "P", "P", "P", "In", "P", "P", "In", "In", "In", "P", "In", "In", "In", "P", "P", "P", "In", "In", "In", "P", "P", "P", "In", "In", "In", "P", "P", "P", "In", "In", "In", "P", "P", "P", "In", "In", "In", "P", "P", "P", "In", "In", "In", "P", "P", "P", "In", "P", "P", "P", "In", "In", "P", "In", "In", "In", "P", "P", "In", "P", "P", "P", "La", "La", "La", "La", "Se", "Se", "Se", "Se", "La", "La", "La", "La", "Se", "Se", "Se", "Se", "La", "La", "La", "La", "Se", "Se", "Se", "Se", "La", "La", "La", "La", "Se", "Se", "Se", "Se"], "cartesian_positions_angstrom": [[-9.531, 5.649, -16.416], [-2.919, 5.703, -16.334], [0.041, 2.518, -16.487], [-6.302, 2.416, -16.209], [0.035, 5.485, -16.251], [-6.278, 5.366, -15.696], [-2.313, 2.802, -14.339], [-10.136, 2.779, -14.344], [0.044, 4.351, -13.635], [-4.354, 4.631, -13.568], [-8.172, 4.662, -13.552], [-6.267, 3.229, -12.844], [-2.06, 1.562, -11.664], [-10.444, 1.572, -11.658], [0.014, 0.015, -11.6], [-4.062, 0.033, -11.394], [-8.451, 0.041, -11.364], [-6.255, 1.373, -11.241], [-2.041, 2.928, -9.485], [-10.473, 2.931, -9.478], [0.005, 4.464, -9.463], [-4.132, 4.413, -9.355], [-8.377, 4.406, -9.343], [-6.251, 2.994, -9.255], [-2.059, 1.5, -7.34], [-10.459, 1.497, -7.338], [0.002, 5.885, -7.329], [-4.127, 5.916, -7.291], [-8.387, 5.918, -7.287], [-6.256, 1.439, -7.256], [-10.436, 2.952, -5.218], [-6.262, 2.952, -5.218], [-2.087, 2.952, -5.218], [0.0, 4.428, -5.218], [-8.349, 4.428, -5.218], [-4.174, 4.428, -5.218], [-8.349, 0.0, -3.131], [-4.174, 0.0, -3.131], [0.0, 0.0, -3.131], [-10.436, 1.476, -3.131], [-6.262, 1.476, -3.131], [-2.087, 1.476, -3.131], [-6.262, 2.952, -1.044], [-2.087, 2.952, -1.044], [-10.436, 2.952, -1.044], [-8.349, 4.428, -1.044], [-4.174, 4.428, -1.044], [0.0, 4.428, -1.044], [-4.174, 0.0, 1.044], [0.0, 0.0, 1.044], [-8.349, 0.0, 1.044], [-6.262, 1.476, 1.044], [-2.087, 1.476, 1.044], [-10.436, 1.476, 1.044], [-2.087, 2.952, 3.131], [-10.436, 2.952, 3.131], [-6.262, 2.952, 3.131], [-4.174, 4.428, 3.131], [0.0, 4.428, 3.131], [-8.349, 4.428, 3.131], [0.0, 0.0, 5.218], [-8.349, 0.0, 5.218], [-4.174, 0.0, 5.218], [-2.087, 1.476, 5.218], [-10.436, 1.476, 5.218], [-6.262, 1.476, 5.218], [-6.268, 3.007, 7.225], [-8.394, 4.407, 7.281], [-4.135, 4.4, 7.274], [-0.0, 4.455, 7.345], [-10.482, 2.909, 7.364], [-2.043, 2.912, 7.36], [-6.263, 1.357, 9.183], [-8.465, 0.028, 9.318], [-4.059, 0.033, 9.295], [-0.006, 5.9, 9.491], [-10.468, 1.56, 9.56], [-2.063, 1.565, 9.553], [-6.252, 3.214, 10.784], [-0.029, 4.352, 11.543], [-8.17, 4.622, 11.49], [-4.344, 4.65, 11.481], [-10.207, 2.785, 12.243], [-2.36, 2.773, 12.239], [-6.25, 5.346, 13.624], [-12.55, 5.465, 14.172], [-6.232, 2.395, 14.128], [-12.554, 2.498, 14.399], [-9.598, 5.673, 14.257], [-2.982, 5.622, 14.339], [-6.254, 2.476, 17.07], [-3.113, 5.461, 17.226], [-12.524, 2.498, 17.391], [-9.407, 5.471, 17.146], [-3.135, 2.51, 17.347], [-12.528, 5.446, 17.293], [-9.384, 2.522, 17.228], [-6.255, 5.426, 17.061], [-6.266, 5.444, 20.265], [-3.111, 2.493, 20.39], [-12.504, 5.447, 20.37], [-9.397, 2.495, 20.283], [-3.133, 5.445, 20.409], [-12.525, 2.496, 20.429], [-9.376, 5.448, 20.223], [-6.245, 2.493, 20.244], [-6.265, 2.506, 23.425], [-3.126, 5.425, 23.585], [-12.494, 2.518, 23.509], [-9.378, 5.447, 23.26], [-3.123, 2.471, 23.594], [-12.519, 5.473, 23.425], [-9.373, 2.492, 23.36], [-6.243, 5.46, 23.308]]}}, {"contact_face": "(110)", "contact_strains_percent": [-3.3, -3.3], "area_angstrom2": 73.9, "formula": "In36La17P39Se17", "electron_barrier_eV": 0.16, "hole_barrier_eV": 1.17, "interface_energy_J_per_m2": 0.39, "rough_electron_barriers_at_the_semiconductors_upper_and_lower_faces_from_the_field_in_its_middle_eV": [0.29, 0.03], "k_mesh": [4, 4, 1], "largest_force_eV_per_angstrom": 0.07, "relaxation_settled": true, "thickest_mixed_layer_angstrom": 0.6, "contact_atoms": 34, "contact_atoms_over_3.6_angstrom_from_the_semiconductors": 24, "structure_from_the_learned_potential": {"lattice_angstrom": [[4.174, 5.904, 0.0], [-8.349, 5.904, 0.0], [-4.29, 0.39, 40.336]], "species": ["Se", "Se", "Se", "La", "La", "Se", "La", "La", "Se", "P", "P", "In", "P", "In", "In", "P", "In", "P", "In", "P", "P", "P", "In", "In", "P", "In", "In", "In", "P", "P", "In", "In", "In", "P", "P", "P", "In", "In", "In", "P", "P", "P", "In", "In", "In", "P", "P", "P", "In", "In", "In", "P", "P", "P", "In", "In", "In", "P", "P", "P", "In", "In", "In", "P", "P", "P", "P", "In", "In", "P", "In", "P", "In", "P", "In", "In", "P", "P", "In", "In", "P", "P", "La", "La", "P", "P", "La", "La", "Se", "Se", "Se", "La", "La", "La", "Se", "Se", "Se", "La", "La", "La", "Se", "Se", "Se", "La", "La", "La", "Se", "Se", "Se"], "cartesian_positions_angstrom": [[-4.58, 8.522, -16.883], [-3.116, 4.574, -16.934], [2.496, 6.69, -16.769], [-0.232, 5.495, -16.66], [-2.057, 10.231, -16.129], [-1.159, 7.681, -15.1], [-2.572, 2.818, -14.362], [-5.726, 8.303, -14.086], [0.149, 4.159, -13.964], [-3.959, 10.545, -13.799], [-4.382, 5.061, -13.764], [-1.953, 9.232, -12.93], [2.108, 7.414, -11.71], [-8.302, 5.95, -11.545], [0.109, 5.884, -11.478], [-6.275, 7.506, -11.407], [-4.229, 6.014, -11.388], [-2.014, 7.336, -11.31], [-2.102, 2.873, -9.492], [-4.157, 10.361, -9.435], [-0.02, 4.38, -9.436], [-4.14, 4.423, -9.403], [2.111, 2.984, -9.311], [-2.07, 8.888, -9.264], [2.086, 7.377, -7.345], [0.004, 5.885, -7.325], [-4.173, 11.808, -7.314], [-4.164, 5.894, -7.299], [-6.251, 7.37, -7.281], [-2.078, 7.357, -7.26], [-2.087, 8.855, -5.218], [-6.262, 8.855, -5.218], [-2.087, 2.952, -5.218], [-4.174, 4.428, -5.218], [-4.174, 10.331, -5.218], [0.0, 4.428, -5.218], [-4.174, 5.904, -3.131], [-4.174, 11.807, -3.131], [0.0, 5.904, -3.131], [-2.087, 7.38, -3.131], [-6.262, 7.38, -3.131], [2.087, 7.38, -3.131], [-2.087, 8.855, -1.044], [-6.262, 8.855, -1.044], [-2.087, 2.952, -1.044], [-4.174, 4.428, -1.044], [-4.174, 10.331, -1.044], [0.0, 4.428, -1.044], [-4.174, 5.904, 1.044], [-8.349, 5.904, 1.044], [0.0, 5.904, 1.044], [-2.087, 7.38, 1.044], [-6.262, 7.38, 1.044], [2.087, 7.38, 1.044], [-2.087, 8.855, 3.131], [-6.262, 8.855, 3.131], [-2.087, 2.952, 3.131], [-4.174, 4.428, 3.131], [-4.174, 10.331, 3.131], [0.0, 4.428, 3.131], [-4.174, 5.904, 5.218], [-8.349, 5.904, 5.218], [0.0, 5.904, 5.218], [-2.087, 7.38, 5.218], [-6.262, 7.38, 5.218], [2.087, 7.38, 5.218], [-4.181, 10.224, 7.199], [-2.098, 3.029, 7.256], [2.012, 2.9, 7.311], [0.007, 4.473, 7.34], [-2.058, 8.778, 7.368], [-4.212, 4.456, 7.368], [-4.258, 11.681, 9.23], [-2.016, 1.594, 9.354], [0.034, 5.991, 9.407], [-4.192, 5.896, 9.509], [-6.336, 7.387, 9.503], [-2.106, 7.412, 9.562], [-5.463, 9.607, 10.854], [-2.503, 2.903, 11.591], [0.618, 4.717, 11.614], [-4.335, 4.596, 11.766], [0.33, 1.471, 12.215], [-2.289, 8.542, 12.289], [1.488, 6.437, 12.797], [-5.134, 8.051, 12.875], [-4.512, 5.855, 14.457], [2.174, 4.273, 14.474], [-3.212, 10.947, 14.518], [-1.779, 6.974, 14.755], [-0.512, 2.97, 14.772], [-2.53, 8.954, 16.841], [0.248, 1.059, 16.86], [-1.137, 4.98, 16.854], [-5.316, 7.962, 16.806], [-3.918, 3.999, 16.882], [1.645, 5.97, 16.984], [2.361, 3.966, 19.133], [0.948, 7.956, 19.128], [-4.623, 6.001, 19.063], [-0.445, 3.043, 19.124], [-1.828, 6.961, 19.072], [-3.226, 10.9, 19.1], [-1.148, 5.04, 21.375], [-2.514, 8.908, 21.302], [0.259, 1.073, 21.332], [-3.922, 4.044, 21.309], [-5.296, 7.915, 21.362], [1.656, 5.953, 21.369]]}, "structure_relaxed_in_r2scan": {"lattice_angstrom": [[4.174, 5.904, 0.0], [-8.349, 5.904, 0.0], [-4.289, 0.401, 40.297]], "species": ["Se", "Se", "Se", "La", "La", "Se", "La", "La", "Se", "P", "P", "In", "P", "In", "In", "P", "In", "P", "In", "P", "P", "P", "In", "In", "P", "In", "In", "In", "P", "P", "In", "In", "In", "P", "P", "P", "In", "In", "In", "P", "P", "P", "In", "In", "In", "P", "P", "P", "In", "In", "In", "P", "P", "P", "In", "In", "In", "P", "P", "P", "In", "In", "In", "P", "P", "P", "P", "In", "In", "P", "In", "P", "In", "P", "In", "In", "P", "P", "In", "In", "P", "P", "La", "La", "P", "P", "La", "La", "Se", "Se", "Se", "La", "La", "La", "Se", "Se", "Se", "La", "La", "La", "Se", "Se", "Se", "La", "La", "La", "Se", "Se", "Se"], "cartesian_positions_angstrom": [[-4.536, 8.576, -16.875], [-3.135, 4.59, -16.89], [2.473, 6.72, -16.698], [-0.262, 5.552, -16.714], [-2.013, 10.177, -16.163], [-1.183, 7.646, -15.0], [-2.577, 2.814, -14.41], [-5.764, 8.377, -14.138], [0.123, 4.21, -13.911], [-3.96, 10.539, -13.792], [-4.387, 5.044, -13.744], [-1.955, 9.245, -12.91], [2.091, 7.411, -11.721], [-8.316, 5.946, -11.57], [0.096, 5.858, -11.531], [-6.281, 7.506, -11.438], [-4.237, 6.008, -11.394], [-2.022, 7.331, -11.301], [-2.105, 2.861, -9.516], [-4.156, 10.365, -9.432], [-0.028, 4.386, -9.444], [-4.144, 4.42, -9.391], [2.107, 2.988, -9.348], [-2.072, 8.877, -9.266], [2.084, 7.381, -7.347], [0.006, 5.88, -7.336], [-4.172, 11.81, -7.319], [-4.17, 5.894, -7.302], [-6.251, 7.381, -7.294], [-2.079, 7.355, -7.252], [-2.087, 8.855, -5.218], [-6.262, 8.855, -5.218], [-2.087, 2.952, -5.218], [-4.174, 4.428, -5.218], [-4.174, 10.331, -5.218], [0.0, 4.428, -5.218], [-4.174, 5.904, -3.131], [-4.174, 11.807, -3.131], [0.0, 5.904, -3.131], [-2.087, 7.38, -3.131], [-6.262, 7.38, -3.131], [2.087, 7.38, -3.131], [-2.087, 8.855, -1.044], [-6.262, 8.855, -1.044], [-2.087, 2.952, -1.044], [-4.174, 4.428, -1.044], [-4.174, 10.331, -1.044], [0.0, 4.428, -1.044], [-4.174, 5.904, 1.044], [-8.349, 5.904, 1.044], [0.0, 5.904, 1.044], [-2.087, 7.38, 1.044], [-6.262, 7.38, 1.044], [2.087, 7.38, 1.044], [-2.087, 8.855, 3.131], [-6.262, 8.855, 3.131], [-2.087, 2.952, 3.131], [-4.174, 4.428, 3.131], [-4.174, 10.331, 3.131], [0.0, 4.428, 3.131], [-4.174, 5.904, 5.218], [-8.349, 5.904, 5.218], [0.0, 5.904, 5.218], [-2.087, 7.38, 5.218], [-6.262, 7.38, 5.218], [2.087, 7.38, 5.218], [-4.185, 10.225, 7.191], [-2.101, 3.013, 7.276], [2.018, 2.895, 7.322], [0.0, 4.464, 7.325], [-2.06, 8.782, 7.385], [-4.21, 4.458, 7.356], [-4.269, 11.708, 9.224], [-2.049, 1.59, 9.359], [0.046, 5.975, 9.418], [-4.201, 5.892, 9.521], [-6.342, 7.37, 9.483], [-2.104, 7.404, 9.56], [-5.494, 9.644, 10.832], [-2.442, 2.934, 11.631], [0.596, 4.717, 11.634], [-4.318, 4.612, 11.77], [0.359, 1.574, 12.258], [-2.261, 8.568, 12.28], [1.448, 6.437, 12.791], [-5.095, 8.119, 12.846], [-4.488, 5.896, 14.434], [2.198, 4.318, 14.494], [-3.191, 11.008, 14.519], [-1.762, 7.032, 14.756], [-0.499, 3.022, 14.802], [-2.506, 8.996, 16.889], [0.274, 1.096, 16.896], [-1.123, 5.043, 16.867], [-5.294, 8.006, 16.765], [-3.902, 4.062, 16.861], [1.669, 6.008, 17.001], [2.384, 3.974, 19.134], [0.944, 8.028, 19.126], [-4.613, 6.062, 19.088], [-0.439, 3.101, 19.118], [-1.815, 6.996, 19.057], [-3.217, 10.951, 19.099], [-1.164, 5.118, 21.342], [-2.508, 8.946, 21.254], [0.266, 1.103, 21.302], [-3.911, 4.062, 21.34], [-5.304, 7.984, 21.425], [1.66, 5.999, 21.368]]}}], "notes_on_the_results": {"notes": ["in cells 1, 2 and 3 the two interfaces together are rich in the semiconductor's anions, as the search could choose among a face's endings and add atoms; a real contact with fewer to draw on could have another barrier", "at electron barriers under 0.09 eV the Fermi level is inside r²SCAN's own conduction band, whose electrons may hold the barrier up", "in 1 of its 3 cells the two crystals have mixed, so the interface isn't abrupt: the barrier there is that of the mixed layer found, and not of the contact's own crystal and face, and the interface energy includes the heat of that reaction, as far as this thin cell and short search let it go", "the search could add or remove atoms at the chemical potentials given, as if from a reservoir, and the interface energy includes what that gained; had the two crystals been their only source, with pure elements left over, the same cells would give 0.67 J/m², or less if those elements reacted in turn"]}, "run_times": ["structure search with the learned potential PET-MAD, 3 runs (79 to 114 atoms): 454 to 749 s each on 16 vCPUs (AMD EPYC).", "r²SCAN relaxation in our DFT code, 3 runs (79 to 114 atoms): 43 to 228 s each on 16 vCPUs (AMD EPYC, Intel Xeon).", "r²SCAN single point in our DFT code (79 atoms): 395 s on 16 vCPUs (Intel Xeon).", "r²SCAN single point in our DFT code, 2 runs (109 to 114 atoms): 146 to 221 s each on 16 vCPUs (Intel Xeon)."]}